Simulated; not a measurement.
{"material": "amorphous Co₆₂B₂₂Zr₁₆", "nominal_atomic_percent": {"B": 22.0, "Co": 62.0, "Zr": 16.0}, "how_its_cells_were_made": "The learned potential PET-OMat-S 1.0 cooled 4 melts of about 100 atoms (starting temperature 3000 to 3300 K) at 83 to 91 K/ps, with its pressure corrected to DFT's, to 45% of their starting temperature, and then to 300 K in a few ps. VASP, in r²SCAN at one k-point, with collinear spin from a ferromagnetic start, then relaxed each glass's atoms and volume at 0 K. So fast a quench leaves more disorder than a real glass has, and the composition may really crystallise or unmix.", "cell": "Number 1 of 4. One cell's values scatter about the glass's.", "atoms_in_the_cell": {"B": 22, "Co": 62, "Zr": 16}, "structure": {"method": "A learned potential's quench, relaxed in r²SCAN by VASP.", "cubic_cell_side_angstrom": 10.424, "positions_angstrom": {"B": [[6.06, 9.13, 1.06], [3.42, 8.02, 8.28], [4.01, 3.61, 8.68], [10.01, 1.98, 8.47], [7.74, 8.75, 1.26], [2.53, 2.68, 5.87], [7.48, 2.7, 3.78], [0.2, 4.1, 1.68], [6.91, 1.36, 7.31], [4.98, 7.18, 8.64], [1.27, 0.24, 5.03], [3.03, 1.61, 3.12], [0.12, 3.37, 3.38], [1.56, 10.1, 10.14], [4.85, 0.46, 9.5], [0.22, 0.24, 7.8], [5.42, 0.28, 4.85], [2.18, 6.84, 7.41], [0.65, 8.46, 9.93], [8.73, 0.08, 5.14], [6.72, 2.61, 10.12], [4.51, 5.22, 4.95]], "Co": [[4.08, 6.41, 0.02], [4.38, 4.08, 6.67], [5.09, 3.89, 0.03], [10.04, 10.36, 9.68], [9.3, 7.95, 0.21], [10.12, 5.46, 3.39], [3.39, 0.82, 5.04], [2.04, 10.21, 3.31], [5.0, 8.83, 9.74], [6.74, 7.7, 7.76], [3.28, 1.98, 7.58], [4.57, 6.92, 6.68], [0.89, 9.28, 1.42], [2.63, 8.02, 2.71], [2.03, 6.06, 3.83], [1.43, 2.01, 4.2], [7.13, 1.29, 5.21], [3.88, 2.74, 1.79], [5.13, 1.72, 3.5], [10.01, 3.15, 10.27], [8.87, 1.03, 7.08], [6.01, 8.7, 5.15], [4.59, 7.87, 1.68], [5.98, 3.8, 4.51], [9.45, 3.59, 6.86], [6.54, 7.78, 2.88], [8.62, 4.24, 4.77], [8.3, 5.75, 6.99], [1.4, 1.55, 9.11], [8.28, 1.72, 0.76], [8.49, 8.48, 4.69], [4.46, 9.47, 3.61], [9.2, 5.56, 1.19], [4.36, 7.11, 4.21], [3.12, 10.21, 8.94], [7.55, 9.61, 6.58], [0.94, 4.09, 5.16], [3.56, 2.01, 9.96], [10.1, 10.3, 3.57], [1.92, 4.05, 2.73], [8.84, 3.34, 2.37], [1.13, 6.57, 9.07], [3.5, 5.62, 8.44], [2.76, 5.63, 5.89], [10.33, 9.67, 6.02], [5.1, 2.01, 6.02], [1.45, 8.7, 8.03], [0.64, 1.88, 6.48], [2.64, 8.25, 10.27], [3.53, 3.44, 4.35], [8.1, 2.7, 8.7], [7.47, 5.3, 2.74], [5.58, 2.12, 8.57], [7.64, 4.19, 0.34], [7.14, 3.35, 6.56], [5.67, 1.33, 0.74], [9.42, 1.97, 4.52], [9.16, 10.11, 1.45], [8.83, 7.47, 2.57], [6.43, 3.13, 2.03], [2.11, 0.17, 6.91], [0.44, 8.1, 3.72]], "Zr": [[6.77, 6.23, 5.19], [6.78, 6.86, 0.17], [1.09, 6.6, 1.29], [2.57, 8.49, 5.49], [7.15, 0.14, 2.9], [1.52, 4.07, 7.72], [0.82, 1.59, 1.59], [0.02, 6.53, 5.89], [3.62, 10.31, 1.25], [9.28, 8.33, 8.08], [7.28, 10.29, 9.55], [4.97, 9.98, 7.19], [4.58, 5.26, 2.42], [6.18, 4.94, 8.34], [2.26, 4.11, 0.14], [9.38, 5.37, 9.1]]}}, "density": {"method": "The volume that VASP's r²SCAN gave after the learned potential's quench.", "known_error": "Against 31 measured amorphous metals it was 3% high on average, and its root-mean-square error in a change was 9%.", "g_per_cm3": 7.84}}